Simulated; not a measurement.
{"formula": "NaGa2I8", "space_group": "C2/m", "property": "band gap", "method": {"name": "HSE06, without phonons or spin–orbit coupling", "program": "dft", "known_error": "In our tests HSE06 and r²SCAN disagreed on which magnets are half-metals, as on Co₂MnSi and Co₂FeSi, and we have no test of one spin's gap against measurement."}, "notes": ["HSE06 exaggerates a metal's splitting of the spins, and can make a half-metal of one that really has no such gap, or no moments.", "The calculation keeps the crystal's symmetry, so it could miss a gap that needs orbitals or charges to order, or atoms to pair.", "The remaining notes are on the crystal's structure and ground state.", "Without a U, r²SCAN+rVV10 can turn an insulating oxide or halide with moments into a metal.", "r²SCAN+rVV10 can give a metal moments that are too large, or that the real one lacks, and can choose the wrong order."], "caution": "The crystal's structure or ground state is in some doubt; see the notes after the results.", "values": {"band_gap_eV": 0.0, "gap_of_one_spin_eV": 2.82, "sizes_of_the_largest_moments_within_atomic_spheres_μB": {"I": 0.14}}, "structure": {"cell": {"a": 15.746, "b": 7.848, "c": 7.107, "beta": 91.74}, "sites": [["Na", "2a", 0, 0, 0], ["Ga", "4i", 0.166, 0, 0.6195], ["I", "4i", 0.1755, 0, 0.2578], ["I", "4i", 0.3186, 0, 0.7574], ["I", "8j", 0.0858, 0.2604, 0.7357]], "relaxed_in": "r²SCAN+rVV10", "starting_structure": "a calculated one from the Alexandria database"}, "ground_state": {"method": "r²SCAN+rVV10", "program": "dft", "energy_above_hull_meV_per_atom": 61, "band_gap_eV": 0.0, "band_gap_with_spin_orbit_eV": 0.0, "magnetic_order": "ferromagnetic", "kind_of_order_is_decided_in_this_method": false}, "notes_on_the_results": {"notes": ["It is a half-metal in HSE06: the majority spin has a gap of 2.82 eV, with the Fermi level about 0.2 eV above the gap's lower edge.", "In r²SCAN+rVV10 it isn't a half-metal.", "The remaining notes are on the crystal's structure and ground state.", "The crystal's relaxation moved far from the starting structure.", "The magnetic order is undecided, since a rougher run with opposed spins, which are slight within the atomic spheres, ended near or below parallel spins and wasn't followed up.", "The ground state's Fermi level lies about 0.4 eV below a gap of about 1.9 eV, with 1 hole between them for every 11 atoms."]}, "run_times": {"this_property": ["HSE06 single point with band energies (11 atoms, 36 k-points, bands at 8 k-points, spin-polarised): 76 s on 32 vCPUs (Intel Xeon)."]}}